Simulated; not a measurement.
{"formula": "MgZrPd2Sb2", "space_group": "I-42d", "property": "relaxed structure and formation energy", "method": {"name": "r²SCAN", "program": "dft", "known_error": "On compounds other than oxides and halides in our tests, it missed measured formation enthalpies by 0.06 eV per atom and volumes by 1.6% on average. Its competing phases and elements may have used one too. Put on one zero, their energies agreed within 0.13 meV per atom in nine of ten, but about one magnetic run in fifty ended in another state."}, "notes": ["A learned potential took the relaxation's first steps, and DFT finished it. No distortion of lower symmetry was looked for, except any that an order of spins or orbitals brings, so the crystal may be unstable against one.", "The values with spin–orbit coupling rest on a further run, with no atom moved. All the others leave it out.", "The hull is built from a list of measured and predicted phases of these elements, in the same method. Most of those were relaxed by a learned potential and then loosely by DFT, which in a few left the potential's cell as it was.", "In our tests the cohesive energies of 22 transition metals missed by 0.4 eV per atom on average, and a compound carries its elements' errors in proportion.", "Our list of phases has no other structure of this formula, so none was compared."], "caution": "Some of these results are doubtful; see the notes after them.", "values": {"formation_energy_eV_per_atom": -0.834, "energy_above_hull_meV_per_atom": 0, "cohesive_energy_eV_per_atom": 4.28, "band_gap_eV": 0.39, "gap_is_direct": true, "least_direct_gap_eV": 0.39, "density_g_per_cm3": 7.46, "volume_Å3_per_atom": 21.23, "magnetic_order": "none", "formation_energy_with_spin_orbit_eV_per_atom": -0.83, "band_gap_with_spin_orbit_eV": 0.37, "least_direct_gap_with_spin_orbit_eV": 0.37, "dimensions_of_bonding": 3, "is_polar": false, "nearest_neighbours_Å": {"Zr–Pd": 2.72, "Pd–Sb": 2.74, "Mg–Pd": 2.77}, "neighbours": {"Mg": "4 Pd at 2.77 Å and 6 Sb (2 at 3.14 and 4 at 3.16 Å)", "Zr": "4 Pd at 2.72 Å and 6 Sb (4 at 3.16 and 2 at 3.22 Å)", "Pd": "2 Zr at 2.72 Å, 4 Sb (2 at 2.74 and 2 at 2.75 Å) and 2 Mg at 2.77 Å", "Sb": "4 Pd (2 at 2.74 and 2 at 2.75 Å), 3 Mg (1 at 3.14 and 2 at 3.16 Å) and 3 Zr (2 at 3.16 and 1 at 3.22 Å)"}, "lowest_mixture_of_other_formulas": [{"formula": "Zr3Pd4Sb4", "space_group": "I-42m", "share_of_atoms": 0.458, "formation_energy_eV_per_atom": -0.832, "structure_is_from": "OQMD"}, {"formula": "MgPdSb", "space_group": "F-43m", "share_of_atoms": 0.375, "formation_energy_eV_per_atom": -0.668, "structure_is_from": "the Materials Project"}, {"formula": "MgPd", "space_group": "Pm-3m", "share_of_atoms": 0.083, "formation_energy_eV_per_atom": -0.717, "structure_is_from": "the Materials Project"}, {"formula": "ZrSb", "space_group": "Cmcm", "share_of_atoms": 0.083, "formation_energy_eV_per_atom": -0.814, "structure_is_from": "the Materials Project"}], "energy_above_that_mixture_meV_per_atom": -75}, "structure": {"cell": {"a": 6.329, "c": 12.722}, "sites": [["Mg", "4a", 0, 0, 0], ["Zr", "4b", 0, 0, 0.5], ["Pd", "8d", 0.2576, 0.25, 0.125], ["Sb", "8c", 0, 0, 0.2469]], "relaxed_in": "r²SCAN", "before_relaxation": {"source": "a calculated one from the Open Quantum Materials Database", "space_group": "I-42d", "cell": {"a": 6.352, "c": 12.74}, "sites": [["Mg", "4a", 0, 0, 0], ["Zr", "4b", 0, 0, 0.5], ["Pd", "8d", 0.2531, 0.25, 0.125], ["Sb", "8c", 0, 0, 0.2479]]}}, "notes_on_the_results": {"notes": ["With a gap as narrow as this crystal's, r²SCAN can put the wrong valley lowest, as it does in Ge.", "The formation energy is relative to hcp Mg, ω-Zr (lower in r²SCAN than its usual form), fcc Pd (ferromagnetic in r²SCAN, unlike the real metal; the moments lower it by about 10 meV per atom) and rhombohedral Sb.", "The relaxed crystal is itself among the listed phases, one from OQMD.", "No moments survive from a start with parallel spins.", "The band gap is direct, at Γ. The conduction bands are as low at a point near k = (0, 0, 0.44), to within 0.01 eV. Here k is in the reciprocal axes of the conventional cell.", "Spin–orbit coupling changes the gap little, and narrows the direct gaps little on average, so the bands are taken not to be inverted by it.", "Without spin–orbit coupling, a narrow gap in r²SCAN of a compound of Sb, Te, Hg or Tl can be too wide as well as too narrow."]}, "run_times": {"relaxation_and_ground_state": ["The learned potential PET-MAD, first guess at the structure, which DFT may not use (12 atoms): 9 s on 4 vCPUs (AMD EPYC).", "r²SCAN single point, 6 runs (12 atoms): from 10 s (75 k-points, light settings) to 20 s (6×6×6 k-mesh) on 4 vCPUs (AMD EPYC), summing to 91 s.", "r²SCAN relaxation (12 atoms, 75 k-points, 5 steps): 23 s on 4 vCPUs (AMD EPYC).", "r²SCAN single point with band energies (12 atoms, 5×5×5 k-mesh, bands at 62 k-points): 13 s on 16 vCPUs (AMD EPYC).", "r²SCAN single point with band energies (12 atoms, 5×5×5 k-mesh, bands at 9 k-points): 16 s on 4 vCPUs (AMD EPYC).", "r²SCAN+SOC single point with band energies, 2 runs (12 atoms, 75 k-points): 22 s (bands at 9 k-points) and 39 s (with a search for the band edges over many further k-points) on 16 vCPUs (AMD EPYC).", "Together these used 29 vCPU-minutes."]}}